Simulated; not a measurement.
{"formula": "SiAs2", "space_group": "Pa-3", "property": "relaxed structure and ground state", "method": {"name": "optB88-vdW", "program": "VASP 6.6.1", "in_general": "The crystal is relaxed with density functional theory in VASP, a plane-wave PAW code, using optB88-vdW, a nonlocal van der Waals functional, with spin. DFT starts from a learned potential's guess (PET-MAD or PET-OMat) where that lies near the starting structure, and from the starting structure too where the guess goes far. A few collinear magnetic orders are tried wherever a moment survives, and the relaxation keeps the starting symmetry unless such an order lowers it. All this is at 0 K, for perfectly ordered crystals, without zero-point energy, spin–orbit coupling or a Hubbard U. VASP gives the energies, forces and stresses, and our own optimiser moves the atoms and the cell, with the stress corrected for the finite cutoff."}, "structure": {"cell": {"a": 6.127}, "sites": [["Si", "4a", 0, 0, 0], ["As", "8c", 0.3851, 0.3851, 0.3851]], "relaxed_in": "optB88-vdW", "starting_structure": "a calculated one from the Materials Project", "before_relaxation": {"space_group": "Pa-3", "cell": {"a": 6.104}, "sites": [["Si", "4a", 0, 0, 0], ["As", "8c", 0.3843, 0.3843, 0.3843]]}}, "values": {"volume_Å3_per_atom": 19.17, "density_g_per_cm3": 5.14, "formation_energy_eV_per_atom": 0.076, "band_gap_eV": 0.0, "magnetic_order": "none"}, "notes_on_the_results": {"notes": ["Relaxed SiAs₂: space group Pa-3, 12 atoms in the primitive cell, 19.17 Å³ per atom, 5.14 g/cm³", "Neighbours: Si has 6 As at 2.56 Å [SiAs₆ octahedron, angles 86 to 94°]. As has 1 As at 2.44 Å and 3 Si at 2.56 Å.", "Formation energy: 0.076 eV per atom, from Si (space group Fd-3m) and grey As (space group R-3m).", "Magnetism: no moments survive from a start with parallel spins.", "Band gap (optB88-vdW): none, so it is a metal. Its electrons could fill whole bands, but these overlap the next by at least 0.82 eV. The density of states at the Fermi level, averaged over about 0.1 eV, is 0.21 per eV per atom."]}, "run_times": {"this_calculation": ["VASP, optB88-vdW single point, 2 runs (12 atoms): 31 s (3×3×3 k-mesh, spin-polarised, light settings) and 47 s (250 k-points) on 16 vCPUs (AMD EPYC).", "The learned potential PET-OMat, finite-difference Hessian to precondition DFT's relaxation (12 atoms): 13 s on 4 vCPUs (Intel Xeon).", "VASP, optB88-vdW relaxation (12 atoms, 5×5×5 k-mesh, 5 steps): 2.4 min on 16 vCPUs (AMD EPYC).", "VASP, optB88-vdW single point with band energies (12 atoms, 250 k-points, bands at 35 k-points): 71 s on 16 vCPUs (AMD EPYC).", "Together these used 79 vCPU-minutes."]}}